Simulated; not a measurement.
{"formula": "Na2CeVO4", "space_group": "P2/m", "property": "refractive index and optical absorption", "method": {"name": "r²SCAN+U by independent particles, moved to HSE06's gap, without excitons, local fields, phonons or spin–orbit coupling", "program": "dft", "known_error": "We have no test on magnets, and in our tests on 54 other crystals with direct gaps over 1.2 eV, it missed the refractive index measured below the gap by 3% on average."}, "notes": ["HSE06 can hold up moments and open a false gap in a compound that is really a metal, as many with one d electron or a mixed valence are.", "The onsets share the error of HSE06's gap. In our tests on seven magnetic oxides of Ti or V, HSE06's gap was 0.9 to 2.2 eV wider than the measured one.", "The remaining notes are on the crystal's structure and ground state.", "In our tests on oxides, the gap in r²SCAN with a U missed measured ones by 0.5 eV on average, and was about as often too wide as too narrow.", "r²SCAN+U can choose the wrong magnetic order, or give one to a crystal that really has none."], "caution": "Some of these results are doubtful; see the notes after them.", "values": {"refractive_index_at_long_wavelengths": 2.2, "electronic_permittivity": 4.92, "refractive_index_at_589_nm": 2.88, "refractive_index_at_589_nm_by_polarisation": {"nearly perpendicular to the ab plane": 1.91, "along b": 3.1, "at 5° from a": 3.61}, "birefringence_at_long_wavelengths": 0.651, "birefringence_at_589_nm": 1.696, "abbe_number": null, "onset_of_direct_absorption_at_1_per_μm_eV": 1.89, "onset_above_band_gap_eV": 0.07, "onset_of_direct_absorption_at_10_per_μm_eV": 2.0, "direct_absorption_at_589_nm_per_μm": 22, "efficiency_of_an_ideal_solar_cell_0.5_μm_thick_by_direct_absorption_percent": 21.9}, "structure": {"cell": {"a": 5.5, "b": 3.387, "c": 5.792, "beta": 108.42}, "sites": [["Na", "1a", 0, 0, 0], ["Na", "1e", 0.5, 0.5, 0], ["Ce", "1f", 0, 0.5, 0.5], ["V", "1g", 0.5, 0, 0.5], ["O", "2m", 0.2474, 0, 0.7196], ["O", "2n", 0.2746, 0.5, 0.2898]], "relaxed_in": "r²SCAN+U (U = 1 eV on Ce and 1 eV on V)", "starting_structure": "a calculated one from the Alexandria database"}, "ground_state": {"method": "r²SCAN+U", "program": "dft", "energy_above_hull_meV_per_atom": 108, "magnetic_order": "antiferromagnetic", "kind_of_order_is_decided_in_this_method": false}, "notes_on_the_results": {"notes": ["Every transition is moved up by 0.99 eV, which makes the least direct gap 1.83 eV, as in HSE06. That is also its band gap, to within 0.02 eV.", "The transition across r²SCAN+U's least direct gap is forbidden or nearly so: its Kane energy 2|p|²/m is under 0.01 eV. No transition at that point up to 3.0 eV higher has a mean Kane energy of 1 eV.", "The polarisations' onsets lie close together: their spread, from where one reaches 1 per μm to where all do, is 0.07 eV.", "Up to 9 eV, the mean ε₂, smoothed by 0.1 eV, has peaks of 5.8 at 2.1 eV, 6.4 at 2.5 eV, 3.1 at 6.2 eV and 4.7 at 8.9 eV.", "Light of 589 nm lies above the direct gap, so the index there is the real part of a complex one, which we haven't tested and which can change fast with the wavelength. The mean index doesn't rise from 656 nm to 486, where it is 2.91 and 1.89, so it has no Abbe number.", "The mean indices, the absorption, its onsets and the efficiency are from n and k averaged over the three principal polarisations, whose permittivities are the eigenvalues of the complex tensor. The electronic permittivity is the mean of those eigenvalues in the static limit, and so needn't be the mean index squared. At 589 nm the three polarisations have indices of 1.92, 3.10 and 3.61, and coefficients 4πk/λ of 2.0, 21 and 44 per μm. Where the polarisations differ much, a real film or powder can be far from their mean, depending on its grains' size and orientation.", "Sunlight (AM1.5G) offers 19.2 mA/cm² above the band gap of 1.82 eV, of which a film 500 nm thick on a mirror, with no reflection at its front, absorbs 15.7. With only the radiative loss of a perfect absorber with that gap, a film's efficiency would be 21.9%. That is as uncertain as the absorption near the edge.", "At photon energies where a polarisation has a negative ε₁ and an ε₂ under 0.05, it reflects light and hardly absorbs it, so its k counts as zero in the absorption, the onsets and the efficiency.", "The shift exceeds the gap that it corrects, so the strength of the absorption near the edge is uncertain. Where that absorption is strong, the index is uncertain too, even at long wavelengths. In a magnet one shift for all transitions is crude, and those within an ion's own shell, which colour many such crystals, are missing. r²SCAN+U misplaces the f levels of Ce, so the transitions from or to them are unreliable.", "The remaining notes are on the crystal's structure and ground state.", "The magnetic order is undecided, since the lowest states are too close to rank with confidence.", "The gap depends on the order: in r²SCAN+U and on the same k-points, another state, with a net moment of 3.0 μB per formula unit, has a gap that is 0.40 eV narrower."]}, "run_times": {"this_property": ["HSE06 single point with band energies (16 atoms, 36 k-points, bands at 4 k-points, spin-polarised): 2.8 min on 16 vCPUs (Intel Xeon).", "r²SCAN+U single point with independent-particle optics, 2 runs (16 atoms, 192 k-points, spin-polarised): 41 s (1 k-point for the optics, 55 empty bands) and 14 min (80 empty bands, k·p interpolation between the k-points) on 16 vCPUs (Intel Xeon).", "Together these used 4.7 vCPU-hours."]}}